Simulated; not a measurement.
{"fragment": "SiH3", "formula": "SiH3", "covered_by": "Br*, 7 in the cell, or 6.2 a nm²", "face": "Mo(110)", "about": "Part of a network of reactions for the thermal atomic layer deposition of Mo on itself. The slab was cut from the crystal at rev-vdW-DF2's lattice (a = 3.149 Å), and is 6.7 Å thick, with its lowest 50% of atoms held. In rev-vdW-DF2's tests of this slab with Cl, CO and an adatom, a finer k-mesh than the energies' moved an energy of adsorption by up to 0.03 eV (1.5%), a wider cell (where the site was the same) by 0.02 eV (0.8%), and more held layers by 0.02 eV (0.9%), where the percentages are of those energies' mean size. ", "method": "Plane-wave PAW DFT in our DFT code. rev-vdW-DF2 made the structures and vibrations, from starts that learned potentials proposed, and r²SCAN+rVV10, optB88-vdW and RPBE are single points on those structures. optB88-vdW is close kin to rev-vdW-DF2, so their agreement shows little. RPBE has no dispersion, so it binds large fragments too weakly, to the slab and to each other. A star marks what is adsorbed. Energies are electronic, with no zero-point energy unless they say so. PET-MAD ran with D3 dispersion. The slab is Mo64, with its lowest 32 atoms held, in a cell of 1.12 nm² by 22.5 Å, with a dipole correction. Its k-mesh is 2×2 shifted for structures and 3×3 for energies, which are extrapolated from a Gaussian smearing of 0.2 eV. Each energy had a search for lower electronic states. rev-vdW-DF2's also tested for a magnet, and the other methods have spin only where it found one. In a bond or a structure the slab's atoms are marked (s) and the layer's (l), and z is from the slab's highest atom under the layer alone. Atoms count as bonded within 1.22 times the sum of their covalent radii plus 0.1 Å, and hollows of different stacking aren't told apart. Wavenumbers are with the slab held still, so by the reduced mass the stretch of a bond to one of its atoms is too low, by up to about half where that atom is much the lighter. The layer is held still too, so the stretch of a heavy atom's bond to one of its light atoms can be several times too low. The layer's copies are spectators, and whatever the equation names is added to them. Every structure has that same count, which stay whole on the slab but are arranged anew, and its energy is taken against the layer alone, as its own search arranged it, which needn't be the lowest way. What is added can squeeze the spectators into the rest of a small cell, which can cost more than on a wide face at this coverage. Only a metal atom that is added, bare or in a complex, may bond to spectators, and not if one of its ligands is their like. Any other bond to one counts as another species, and so as another step. Whether such a layer would form, or last at a process's temperature, isn't tested here.", "the_layer_alone_in_rev-vdW-DF2": {"copies_by_their_bonds": {"Br to 3 Mo": 6, "Br to 4 Mo": 1}}, "known_errors": ["Against 9 binding energies of H, O and small molecules on Ru, Rh and Ir, derived from measurements, the mean absolute error was 0.33 eV (29% of the mean size) in rev-vdW-DF2, 0.49 (43%) in r²SCAN+rVV10, 0.33 (29%) in optB88-vdW and 0.29 (25%) in RPBE. In rev-vdW-DF2, all of them were too strong. RPBE's error is mostly that of NH₃ and two alkanes, which it binds too weakly or not at all. In rev-vdW-DF2, 7 differences between them of over 0.2 eV (0.61 on average) were 25% off, and 100% had the right sign. So rev-vdW-DF2 missed our pass mark (0.2 eV and 25%, with differences under 50% off and 85% right in sign). Trends between faces are barely tested. No measured case had a halogen, a precursor or a large ligand, or was on Mo or a compound.", "That check is of clean faces. Among spectators only two values were checked, water's binding among O on Ru and CO's barrier to burning among O on Rh (with 0.44 of a layer, against the measured 0.5), and the mean absolute error was 0.18 eV (20% of the mean size) in rev-vdW-DF2, 0.33 (37%) in r²SCAN+rVV10, 0.18 (21%) in optB88-vdW and 0.27 (30%) in RPBE. These are too few for a pass.", "A lower arrangement may exist. A fragment that is no step's reactant has seldom had such a start.", "Of 161 random states and tops on covered faces, a search twice as long from another seed found one lower by over 0.1 eV for 29 (18%), by 1.12 eV at most, and only a higher one for 25. It found one for 1 of the 2 that had none.", "In 14 random cases with no spin in the narrower cells, VASP's r²SCAN+rVV10 gave the saddles' heights over their two ends within 0.008 eV of this program's on average (1.0% of their mean size), and 0.04 eV at worst."], "search": "The learned potential PET-MAD relaxed 72 starts, and then 32 changes to the lowest. Some were set aside, as it bonded to a spectator (17 starts); it broke up (16 starts). Another learned potential relaxed the lowest again. DFT relaxed 5 of the proposed structures.", "reaction": "SiH4(g) → SiH3* + 0.5 H2(g)", "its_energy_eV": {"covered": {"rev-vdW-DF2": -1.44, "r²SCAN+rVV10": -1.6, "optB88-vdW": -1.28, "RPBE": -0.69, "range": "0.91 eV, 73% of their mean size (0.32 eV without RPBE)", "signs": "agree"}, "clean": {"rev-vdW-DF2": -2.11, "r²SCAN+rVV10": -2.36, "optB88-vdW": -1.95, "RPBE": -1.61}}, "rise_from_the_clean_face_eV": {"rev-vdW-DF2": 0.68, "r²SCAN+rVV10": 0.76, "optB88-vdW": 0.67, "RPBE": 0.92, "range": "0.25 eV, 33% of their mean size (0.09 eV without RPBE)", "signs": "agree"}, "in_rev-vdW-DF2": {"bonded": "Si to 3 Mo; H to 1 Mo (×2)", "bonded_on_the_clean_face": "Si to 3 Mo; H to 1 Mo (×2)", "bonds_to_the_slab_Å": {"Si1–Mo(s)": [2.5, 2.54, 2.56], "H3–Mo(s)": [1.89], "H4–Mo(s)": [1.86]}, "own_bonds_Å": {"Si1–H2": 1.5, "Si1–H3": 1.62, "Si1–H4": 1.69}, "bader_charge_e": -0.39, "bader_charges_e": {"Si1": 1.33, "H2": -0.61, "H3": -0.58, "H4": -0.53}, "work_function_eV": {"the_layer_alone": 4.38, "with_it": 4.45}, "wavenumbers_cm-1": "185 218 329 412 525 582 608 1159 1321 1431 1505 2109", "to_the_nearest_spectators_Å": ["H3–Br(l) 2.73", "H4–Br(l) 3.09", "Si1–Br(l) 3.49"], "structure_Å": "Si1 0.00 0.00 1.75; H2 0.20 0.10 3.24; H3 -0.67 -1.48 1.71; H4 -1.46 0.84 1.68; Mo(s) -1.36 0.93 -0.18; Mo(s) -0.38 -1.68 -0.14; Mo(s) 1.46 0.91 -0.07; Br(l) -0.55 -4.17 2.19; Br(l) -3.96 2.63 2.00; Br(l) 3.07 1.64 1.99"}, "doubts": ["Some of these results are doubtful; see the notes after them."], "notes_on_the_results": {"doubts": ["In rev-vdW-DF2 2 of 5 starts of SiH3* didn't stay as they were. The lowest of those became SiH2* + H*, 0.10 eV below the given state, which may be short-lived."]}, "run_times": ["a search for a fragment's layers with the learned potential PET-MAD (78 atoms): 1,186 s on 16 vCPUs (AMD EPYC).", "anneals by molecular dynamics, and relaxations with a learned potential, and not DFT (71 atoms): 87 s on one shared H100.", "relaxations with a learned potential, and not DFT, 2 runs (71 to 75 atoms): 1 to 2 s each on one shared H100.", "rev-vdW-DF2 relaxation of a slab in our DFT code, 10 runs (71 to 75 atoms): 37 to 260 s each on 16 vCPUs (AMD EPYC, Intel Xeon).", "rev-vdW-DF2 single point on a slab in our DFT code, with a search for lower electronic states, 3 runs (71 to 75 atoms): 21 to 348 s each on 16 vCPUs (AMD EPYC, Intel Xeon).", "a search for a fragment's poses with the learned potential PET-MAD (68 atoms): 80 s on 16 vCPUs (AMD EPYC).", "a search for a fragment's poses among spectators with the learned potential PET-MAD (75 atoms): 297 s on 16 vCPUs (Intel Xeon).", "r²SCAN+rVV10 single point on a slab in our DFT code, with a search for lower electronic states, 2 runs (71 to 75 atoms): 120 to 138 s each on 16 vCPUs (AMD EPYC).", "optB88-vdW single point on a slab in our DFT code, with a search for lower electronic states, 2 runs (71 to 75 atoms): 43 to 56 s each on 16 vCPUs (AMD EPYC).", "RPBE single point on a slab in our DFT code, with a search for lower electronic states, 2 runs (71 to 75 atoms): 32 to 108 s each on 16 vCPUs (AMD EPYC, Intel Xeon).", "rev-vdW-DF2 force constants of an adsorbate by finite differences in our DFT code (75 atoms): 522 s on 16 vCPUs (Intel Xeon)."]}